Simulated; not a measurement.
{"formula": "SrZn2Si2", "space_group": "P4/nmm", "property": "relaxed structure and formation energy", "method": {"name": "r²SCAN", "program": "dft", "known_error": "On alloys and other crystals with few anions or none in our tests, it missed measured formation enthalpies by 0.05 eV per atom and volumes by 1.5% on average. Its competing phases and elements may have used any of our builds. Put on one zero, their energies agreed within 0.13 meV per atom in nine of ten, but about one magnetic run in fifty ended in another state."}, "notes": ["A learned potential took the relaxation's first steps, and DFT finished it. No distortion of lower symmetry was looked for, except any that an order of spins or orbitals brings, so the crystal may be unstable against one.", "The hull is built from a list of measured and predicted phases of these elements, in the same method. Most of those were relaxed by a learned potential and then loosely by DFT, which in a few left the potential's cell as it was.", "The states at the Fermi level are averaged over about 0.1 eV.", "A label such as Zn1 counts that element's sites, in the structure's order.", "The formation energy is relative to fcc Sr (ferromagnetic in r²SCAN, unlike the real metal; the moments lower that metal by about 8 meV per Sr atom), hcp Zn and diamond Si."], "structure": {"origin_choice": 2, "cell": {"a": 4.264, "c": 10.474}, "sites": [["Sr", "2c", 0.25, 0.25, 0.2487], ["Zn", "2a", 0.75, 0.25, 0], ["Zn", "2c", 0.25, 0.25, 0.6329], ["Si", "2b", 0.75, 0.25, 0.5], ["Si", "2c", 0.25, 0.25, 0.8669]], "relaxed_in": "r²SCAN", "before_relaxation": {"source": "a calculated one from the Open Quantum Materials Database", "space_group": "P4/nmm", "origin_choice": 2, "cell": {"a": 4.281, "c": 10.543}, "sites": [["Sr", "2c", 0.25, 0.25, 0.2492], ["Zn", "2a", 0.75, 0.25, 0], ["Zn", "2c", 0.25, 0.25, 0.6327], ["Si", "2b", 0.75, 0.25, 0.5], ["Si", "2c", 0.25, 0.25, 0.8663]]}}, "values": {"formation_energy_eV_per_atom": -0.32, "energy_above_hull_meV_per_atom": 41, "cohesive_energy_eV_per_atom": 3.13, "band_gap_eV": 0.0, "states_at_fermi_level_per_eV_per_atom": 0.2, "unenhanced_sommerfeld_coefficient_mJ_per_K2_per_mol_of_atoms": 0.46, "density_g_per_cm3": 4.79, "volume_Å3_per_atom": 19.04, "magnetic_order": "none", "dimensions_of_bonding": 3, "is_polar": false, "nearest_neighbours_Å": {"Zn–Si": 2.45, "Sr–Si": 3.25}, "neighbours": {"Sr": "8 Si (4 at 3.25 and 4 at 3.39 Å) and 8 Zn (4 at 3.26 and 4 at 3.37 Å) [1 more Si at 4.00 Å]", "Zn1": "4 Si at 2.55 Å, 4 Zn at 3.01 Å and 4 Sr at 3.37 Å", "Zn2": "5 Si (1 at 2.45 and 4 at 2.55 Å) and 4 Sr at 3.26 Å", "Si1": "4 Zn at 2.55 Å, 4 Si at 3.01 Å and 4 Sr at 3.39 Å [distorted cuboctahedron]", "Si2": "5 Zn (1 at 2.45 and 4 at 2.55 Å) and 4 Sr at 3.25 Å"}, "lowest_mixture_of_other_formulas": [{"formula": "Sr2Zn5Si3", "space_group": "P4mm", "share_of_atoms": 0.727, "formation_energy_eV_per_atom": -0.359, "structure_is_from": "the Materials Project"}, {"formula": "Sr3Zn2Si4", "space_group": "C2/m", "share_of_atoms": 0.164, "formation_energy_eV_per_atom": -0.518, "structure_is_from": "Alexandria"}, {"formula": "Si", "share_of_atoms": 0.109}], "energy_above_that_mixture_meV_per_atom": 27}, "notes_on_the_results": {"notes": ["The crystal lies 41 meV per atom above another structure of this formula, one built by analogy with a form of SrZn₂Ge₂, in space group I4/mmm. That structure has a formation energy of −0.361 eV per atom and 19.0 Å³ per atom, and is listed with 5 atoms in its primitive cell. On its own mesh of k-points, that structure's gap is zero in r²SCAN.", "No lower state came from starting with parallel spins.", "Its electrons could fill whole bands, but these overlap the next by at least 0.89 eV."]}, "run_times": {"relaxation_and_ground_state": ["The learned potential PET-MAD, first guess at the structure, which DFT may not use (10 atoms): 10 s on 4 vCPUs (AMD EPYC).", "r²SCAN single point, 5 runs (10 atoms): from 10 s (192 k-points, light settings) to 20 s (486 k-points) on 4 vCPUs (Intel Xeon), summing to 75 s.", "r²SCAN relaxation (10 atoms, 196 k-points, 6 steps): 24 s on 4 vCPUs (Intel Xeon).", "r²SCAN relaxation (10 atoms, 486 k-points, 4 steps): 10 s on 16 vCPUs (Intel Xeon).", "r²SCAN single point with band energies (10 atoms, 256 k-points, bands at 126 k-points): 8 s on 16 vCPUs (Intel Xeon).", "Together these used 12 vCPU-minutes."]}}